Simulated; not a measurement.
{"formula": "Au4GeBi5", "space_group": "C2/m", "property": "relaxed structure and formation energy", "method": {"name": "r²SCAN+rVV10", "program": "our DFT code"}, "notes": ["The values with spin–orbit coupling rest on a further run, with no atom moved. All the others leave it out. In our tests on six compounds, our DFT code and VASP differed by 0.01 eV per atom on average in the coupling's effect on the formation energy.", "The hull is built from a list of measured and predicted phases of these elements, in the same method. Most of those were relaxed by a learned potential and then loosely by DFT, which in a few left the potential's cell as it was.", "In our tests the cohesive energies of 22 transition metals missed by 0.4 eV per atom on average, and a compound carries its elements' errors in proportion.", "Without spin–orbit coupling, which lowers free atoms of Tl, Pb, Bi and Po, the cohesive energy is too high.", "The states at the Fermi level are averaged over about 0.1 eV.", "A label such as Au1 counts that element's sites, in the structure's order.", "The formation energy is relative to fcc Au, diamond Ge and rhombohedral Bi.", "Our list of phases has no other structure of this formula, so none was compared."], "values": {"formation_energy_eV_per_atom": 0.104, "energy_above_hull_meV_per_atom": 107, "cohesive_energy_eV_per_atom": 3.1, "band_gap_eV": 0.0, "states_at_fermi_level_per_eV_per_atom": 0.44, "unenhanced_sommerfeld_coefficient_mJ_per_K2_per_mol_of_atoms": 1.04, "density_g_per_cm3": 12.42, "volume_Å3_per_atom": 25.47, "magnetic_order": "none", "formation_energy_with_spin_orbit_eV_per_atom": 0.12, "band_gap_with_spin_orbit_eV": 0.0, "states_at_fermi_level_with_spin_orbit_per_eV_per_atom": 0.46, "dimensions_of_bonding": 3, "is_polar": false, "nearest_neighbours_Å": {"Au–Ge": 2.63, "Au–Bi": 2.89}, "neighbours": {"Au1": "1 Ge at 2.67 Å, 5 Bi (2 at 2.89, 2 at 2.93 and 1 at 3.00 Å) and 2 Au at 3.28 Å", "Au2": "2 Ge at 2.63 Å, 4 Bi (1 at 2.89 and 3 at 2.96 Å) and 3 Au (1 at 3.21 and 2 at 3.28 Å)", "Ge": "6 Au (4 at 2.63 and 2 at 2.67 Å)", "Bi1": "4 Au at 2.96 Å [square]", "Bi2": "3 Au (1 at 2.89 and 2 at 2.93 Å) and 1 Bi at 3.34 Å", "Bi3": "4 Au (2 at 2.89, 1 at 2.96 and 1 at 3.00 Å) and 1 Bi at 3.34 Å"}, "shortest_distances_of_other_pairs_Å": {"Ge–Bi": 3.67}, "lowest_mixture_of_other_formulas": [{"formula": "AuBi", "space_group": "P6_3/mmc", "share_of_atoms": 0.6, "formation_energy_eV_per_atom": -0.004, "structure_is_from": "Alexandria"}, {"formula": "AuBi2", "space_group": "Pa-3", "share_of_atoms": 0.3, "formation_energy_eV_per_atom": -0.003, "structure_is_by_analogy": true}, {"formula": "Ge", "share_of_atoms": 0.1}], "energy_above_that_mixture_meV_per_atom": 107}, "structure": {"cell": {"a": 16.565, "b": 4.181, "c": 7.355, "beta": 89.19}, "sites": [["Au", "4i", 0.1556, 0, 0.8992], ["Au", "4i", 0.4875, 0, 0.2166], ["Ge", "2a", 0, 0, 0], ["Bi", "2c", 0, 0, 0.5], ["Bi", "4i", 0.3273, 0, 0.3771], ["Bi", "4i", 0.3349, 0, 0.8307]], "relaxed_in": "r²SCAN+rVV10", "before_relaxation": {"source": "a calculated one from the Alexandria database", "space_group": "C2/m", "cell": {"a": 16.614, "b": 4.306, "c": 7.396, "beta": 91.96}, "sites": [["Au", "4i", 0.1547, 0, 0.8989], ["Au", "4i", 0.4852, 0, 0.2159], ["Ge", "2a", 0, 0, 0], ["Bi", "2c", 0, 0, 0.5], ["Bi", "4i", 0.3245, 0, 0.3762], ["Bi", "4i", 0.3347, 0, 0.8283]]}}, "notes_on_the_results": {"notes": ["DFT reaches this structure both by itself and after a learned potential has taken the relaxation's first steps. No distortion of lower symmetry was looked for, except any that an order of spins or orbitals brings, so the crystal may be unstable against one.", "No lower state came from starting with parallel or opposed spins."], "on_the_method": {"known_error": "On compounds with a large volume per atom in our tests, it missed measured formation enthalpies by 0.06 eV per atom and volumes by 1.7% on average. Its competing phases and elements may have used any of our builds. Put on one zero, their energies agreed within 0.13 meV per atom in nine of ten, but about one magnetic run in fifty ended in another state."}}, "run_times": {"relaxation_and_ground_state": ["The learned potential PET-MAD, first guess at the structure, which DFT may not use (10 atoms): 19 s on 4 vCPUs (Intel Xeon).", "Our DFT code, r²SCAN+rVV10 single point, 3 runs (10 atoms): from 11 s (36 k-points, spin-polarised) to 12 s (150 k-points, light settings) on 4 vCPUs (Intel Xeon), summing to 34 s.", "Our DFT code, r²SCAN+rVV10 single point, 12 runs: from 6 s (10 atoms, 160 k-points, light settings) to 38 s (20 atoms, 80 k-points, spin-polarised, light settings) on 16 vCPUs (Intel Xeon), summing to 3.5 min.", "Our DFT code, r²SCAN+rVV10 relaxation, 3 runs (10 atoms): from 6 s (60 k-points, 4 steps) to 33 s (360 k-points, 6 steps) on 16 vCPUs (Intel Xeon), summing to 65 s.", "Our DFT code, r²SCAN+rVV10 single point with band energies (10 atoms, 200 k-points, bands at 241 k-points): 29 s on 16 vCPUs (Intel Xeon).", "Our DFT code, r²SCAN+rVV10 single point with density of states (10 atoms, 80 k-points, 640-point k-mesh for the density of states): 11 s on 16 vCPUs (Intel Xeon).", "Our DFT code, r²SCAN+rVV10+SOC single point with density of states (10 atoms, 80 k-points, 640-point k-mesh for the density of states): 49 s on 16 vCPUs (Intel Xeon).", "Together these used 1.7 vCPU-hours."]}}